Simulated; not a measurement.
{"formula": "Ba2SmCu3O7", "space_group": "Pmmm", "property": "orbital make-up of the electronic states", "method": {"name": "r²SCAN, with Löwdin's projections of the states", "program": "our DFT code", "known_error": "In our tests on 61 crystals, our DFT code and VASP agreed within 0.05 eV on a centre and 1 point on a share nine times in ten, but another choice of orbitals often changes a share by 10 to 60% of itself, and typically moves a centre by 0.1 eV, or by 0.3 for an early metal's d and 0.7 for a metal's p."}, "notes": ["Our DFT code projects the states on free atoms' orbitals, made orthogonal by Löwdin's method, and our own script averages over energy, so counts and shares are approximate.", "A shell's centre is the mean energy of the middle 80% of its filled states, over all its element's atoms, and its marks are the means around their 10% and 90% points. Its count includes its share of the bonds, so a formally empty shell has one too.", "What a shell has below the lowest energy that is counted, as in the 2s bands of N, O and F, is left out, so its count can be short.", "Energies are from the Fermi level, and states are counted down to −12 eV, or −17 for Ba 5p. A shell may have gaps between its marks, so its centre is a mean and needn't be a level. Weight in a distant band can pull a mark far out, and the centre too.", "Densities of states are of both spins, and are converged to about 5%, except beside narrow peaks and in dips. Those at the Fermi level are averaged over about 0.1 eV, so beside a steep edge they take in its tail.", "The rest of the states lies in shells that aren't named, such as most elements' outer s, or in no orbital, as between the atoms. Most metals' empty p shells aren't projected on, so their neighbours' counts and shares take in part of that weight.", "The empty d shell of Ba is projected on for the shares, and not for the counts.", "The d shells of Ba and Sm are wide enough to take in part of the neighbours' states, so their weight in the filled states and at the Fermi level can be too high.", "These states are calculated without spin–orbit coupling, which would split Ba 5p.", "The remaining notes are on the crystal's structure and ground state.", "Sm is calculated as trivalent, with its 4f electrons held in the core, so their moment and levels are left out. Its PAW file is pslibrary's, regenerated with an added f projector that was set by agreement with VASP.", "Without a U, r²SCAN can turn an insulating oxide or halide with moments into a metal.", "r²SCAN can give a metal moments that are too large, or that the real one lacks, and can choose the wrong order."], "structure": {"cell": {"a": 3.85, "b": 3.886, "c": 11.681}, "sites": [["Ba", "2q", 0, 0, 0.3191], ["Sm", "1a", 0, 0, 0], ["Cu", "1h", 0.5, 0.5, 0.5], ["Cu", "2t", 0.5, 0.5, 0.1494], ["O", "1d", 0.5, 0, 0.5], ["O", "2r", 0, 0.5, 0.1271], ["O", "2s", 0.5, 0, 0.1269], ["O", "2t", 0.5, 0.5, 0.342]], "relaxed_in": "r²SCAN", "starting_structure": "a measured one from the Crystallography Open Database"}, "values": {"filled_shells": {"Ba 5p": {"electrons_per_atom": 5.9, "centre_eV": -10.87, "lower_mark_eV": -11.2, "upper_mark_eV": -9.5}, "Sm 5d": {"electrons_per_atom": 1.3, "centre_eV": -3.52, "lower_mark_eV": -5.7, "upper_mark_eV": -1.5}, "Cu 3d": {"electrons_per_atom": 9.2, "centre_eV": -2.75, "lower_mark_eV": -4.8, "upper_mark_eV": -0.9}, "O 2p": {"electrons_per_atom": 5.1, "centre_eV": -2.62, "lower_mark_eV": -5.2, "upper_mark_eV": -0.6}}, "states_at_the_fermi_level_per_eV_per_atom": 0.21, "mean_states_per_eV_per_atom_in_ranges_from_the_fermi_level": {"−1.5 to 0 eV": 1.0, "−0.3 to 0 eV": 0.46, "0 to 0.3 eV": 0.12, "0 to 1.5 eV": 0.13}, "shares_at_the_fermi_level_percent": {"O 2p": 56, "Cu 3d": 35, "Ba 5d": 1, "the rest": 7}, "states_at_the_fermi_level_per_eV_per_atom_of_its_element": {"Ba 5d": 0.015, "Sm 5d": 0.009, "Cu 3d": 0.32, "O 2p": 0.22}}, "ground_state": {"method": "r²SCAN", "program": "our DFT code", "energy_above_hull_meV_per_atom": 3, "magnetic_order_without_4f_moments": "antiferromagnetic"}, "notes_on_the_results": {"notes": ["Within 1.5 eV of the Fermi level the density of states, per eV and atom and averaged over about 0.1 eV, is highest (1.58) at −0.95 eV. It stays above half of that from −1.93 to −0.53 eV, which reaches beyond those 1.5 eV. Within 1.5 eV of the Fermi level it is lowest (0.072) at +0.30 eV."]}, "run_times": {"this_property": ["Our DFT code, r²SCAN single point with density of states, 2 runs (26 atoms, 7×7×7 k-mesh, 13×13×13 k-mesh for the density of states, spin-polarised): 2.8 to 3.4 min each on 16 vCPUs (AMD EPYC).", "Of these, the runs added for the analysis of the shells (methods run: r²SCAN) used 44 vCPU-minutes.", "Of these, the runs added for the analysis of the Fermi level (methods run: r²SCAN) used 54 vCPU-minutes.", "A calculation may also rest on runs that weren't added for it."]}}